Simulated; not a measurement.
{"material": "amorphous Ta₇₆Al₂₄ oxide", "family": "optical oxide films and glasses", "design": {"base": "Ta", "second": "Al", "second_percent": 24, "third": null, "third_percent": 0, "fourth": null, "fourth_percent": 0}, "nominal_atomic_percent": {"Al": 7.36, "O": 69.33, "Ta": 23.31}, "method": "One cell of this glass, which learned potentials quenched from the melt and DFT then relaxed. One cell's values scatter about the glass's. Springs kept the hot anions from pairing. So fast a quench leaves more disorder than a real glass has, and the composition may really crystallise or unmix. VASP then calculated the cells in r²SCAN+rVV10 at one k-point, without spin. A cell counts as relaxed if no force is over 0.15 eV/Å. A learned potential proposes how the ions follow a strain or a field, and directions in which it slides are pinned. That can leave one cell's modulus a fifth too high. The moduli are Voigt's averages, an upper bound. Neighbours are counted within 1.32 times the cation's usual distance to its three nearest anions, and their means are over the cations. The mean bond length averages each kind of bond's median. The formation energy is from the elements' crystals and molecules, whose runs had their own cutoff and k-meshes, with no correction. The electrons' responses are plain r²SCAN's. The spectrum is of independent electrons on a finer mesh, with the empty bands raised by HSE06's shift. Tauc's line is fitted where α is 30,000 to 200,000 per cm, and no gap is given where it ends well below the cells' lowest transitions. The index is at 633 nm, from ε∞ in a finite field, with that spectrum's dispersion.", "check_against_measurements": {"summary": "Against measurements on dense films and bulk glasses of oxides and oxynitrides, this method's mean error, and its root-mean-square error in a change, were: density 1% low and 5% (45 cases); Young's modulus 18% low and 21% (29 cases); index 1% high and 3% (34 cases); dielectric constant κ 3% low and 37% (76 cases); Tauc gap 13% low and 23% (31 cases, and 1 with no value). Over amorphous materials of all sorts, they were 1% high and 2% for 50 bond lengths, and 1% high and 13% for 53 coordination numbers. No formation energy or thermal conductivity was compared.", "properties": {"density": {"bar": "met", "least_change_taken_as_resolved": "12%"}, "Young's modulus": {"bar": "missed, with an error in a change of 21% (23% among films), against a bar of 11% and 64% for predicting no change", "least_change_taken_as_resolved": "26%"}, "refractive index": {"bar": "missed, with an error in a change of 4.1% among films, against a bar of 3.5% and 19% for predicting no change", "least_change_taken_as_resolved": "7%"}, "dielectric constant κ": {"bar": "missed, with an error in a change of 37% (45% among films), against a bar of 15% and 90% for predicting no change", "least_change_taken_as_resolved": "57%"}, "Tauc gap": {"bar": "missed, with an error in a change of 23%, against a bar of 9% and 39% for predicting no change", "least_change_taken_as_resolved": "26%"}, "mean bond length": {"bar": "missed, with an error in a change of 2.7% among films, against a bar of 2% and 22% for predicting no change", "least_change_taken_as_resolved": "4%"}, "mean coordination number": {"bar": "missed, with an error in a change of 13% (15% among films), against a bar of 10% and 69% for predicting no change", "least_change_taken_as_resolved": "17%"}}}, "atoms_in_the_cell": {"Al": 7, "O": 68, "Ta": 23}, "density_g_per_cm3": 6.589, "youngs_modulus_gpa": 85.834, "mean_coordination": 5.233, "mean_bond_length_angstrom": 1.913, "formation_energy_ev_per_atom": -3.059, "static_dielectric_constant": 13.361, "refractive_index": 1.968, "tauc_gap_ev": 4.873, "bulk_modulus_gpa": 57.391, "shear_modulus_gpa": 34.313, "electronic_dielectric_constant": 3.734, "hse06_gap_between_levels_at_gamma_ev": 4.938, "failures": [], "structure_from_the_learned_potential": {"cubic_cell_side_angstrom": 11.237, "positions_angstrom": {"Al": [[4.606, 7.938, 6.956], [1.581, 8.482, 5.824], [10.672, 7.057, 4.701], [4.593, 2.19, 8.158], [5.74, 1.466, 0.111], [10.714, 8.58, 11.124], [9.525, 9.434, 6.102]], "O": [[1.171, 6.75, 4.821], [10.092, 9.684, 1.13], [3.141, 7.526, 6.027], [4.246, 0.869, 0.909], [1.081, 3.376, 8.678], [9.579, 5.77, 5.086], [10.964, 8.481, 5.772], [10.923, 5.464, 9.906], [7.529, 9.851, 2.547], [3.18, 7.65, 2.163], [0.831, 0.79, 10.651], [10.462, 10.935, 3.702], [8.419, 1.407, 4.456], [3.042, 10.621, 9.942], [8.87, 10.748, 8.97], [10.077, 7.921, 3.299], [2.451, 5.045, 7.064], [10.907, 2.626, 3.61], [8.338, 9.469, 4.767], [4.694, 3.784, 8.969], [2.134, 9.407, 4.38], [9.794, 8.152, 9.716], [4.917, 8.926, 11.018], [7.647, 1.428, 7.102], [2.35, 5.193, 10.027], [3.113, 1.323, 7.647], [7.718, 3.757, 5.408], [5.006, 5.996, 10.29], [11.042, 7.099, 0.765], [2.29, 10.279, 1.526], [1.518, 1.604, 1.915], [1.74, 9.778, 7.181], [9.543, 2.303, 9.285], [2.779, 2.566, 10.812], [0.733, 9.374, 10.206], [3.248, 3.22, 2.638], [5.684, 2.784, 3.826], [1.459, 7.291, 8.302], [8.621, 8.545, 7.252], [4.245, 5.292, 4.28], [1.004, 1.024, 5.474], [5.365, 2.517, 6.633], [9.883, 11.138, 6.355], [5.63, 8.75, 5.718], [9.952, 2.631, 6.359], [5.248, 6.37, 7.413], [7.174, 4.461, 10.14], [7.153, 7.197, 9.182], [1.76, 4.117, 4.556], [6.46, 9.805, 8.68], [6.496, 4.776, 2.102], [2.802, 7.729, 10.678], [5.238, 1.127, 9.494], [4.081, 8.96, 8.348], [6.24, 10.928, 0.007], [6.121, 0.221, 5.048], [5.016, 9.732, 3.039], [11.162, 3.319, 0.166], [7.81, 8.756, 11.149], [5.826, 7.51, 1.518], [3.878, 5.26, 1.185], [7.897, 5.049, 7.649], [9.043, 4.806, 1.002], [0.133, 0.912, 8.186], [0.818, 4.826, 1.977], [10.82, 5.152, 7.306], [5.281, 3.241, 0.458], [7.413, 2.066, 0.605]], "Ta": [[10.222, 1.351, 4.808], [6.498, 9.248, 0.98], [6.371, 5.638, 8.726], [2.187, 8.803, 9.281], [2.631, 5.606, 5.347], [1.325, 3.283, 2.867], [6.439, 9.808, 4.461], [5.01, 10.36, 9.659], [1.047, 5.37, 8.532], [8.24, 8.834, 9.028], [4.839, 4.155, 2.879], [6.716, 2.187, 5.404], [1.571, 0.457, 7.108], [9.224, 0.984, 7.926], [9.499, 9.604, 2.853], [0.129, 2.328, 9.867], [7.354, 3.911, 0.635], [9.221, 4.514, 6.417], [4.261, 7.029, 0.493], [3.783, 4.121, 10.623], [10.794, 5.272, 0.533], [2.431, 0.739, 0.509], [3.138, 9.33, 2.848]]}}, "structure_relaxed_by_dft": {"cubic_cell_side_angstrom": 11.108, "positions_angstrom": {"Al": [[4.537, 7.818, 6.839], [1.556, 8.396, 5.703], [10.554, 6.966, 4.531], [4.568, 2.209, 8.076], [5.688, 1.443, 0.17], [10.548, 8.581, 10.841], [9.433, 9.342, 6.028]], "O": [[1.17, 6.688, 4.657], [10.007, 9.652, 1.032], [3.064, 7.428, 5.953], [4.187, 0.79, 0.909], [1.237, 3.224, 8.497], [9.477, 5.706, 4.991], [10.834, 8.371, 5.647], [10.84, 4.738, 9.886], [7.48, 9.805, 2.485], [3.185, 7.544, 2.232], [0.694, 0.919, 10.651], [10.453, 10.813, 3.676], [8.325, 1.31, 4.436], [2.968, 10.558, 9.759], [8.764, 10.621, 8.934], [9.987, 7.816, 3.114], [2.387, 4.933, 6.951], [10.701, 2.597, 3.516], [8.304, 9.39, 4.659], [4.666, 3.798, 8.889], [2.111, 9.393, 4.327], [9.685, 8.01, 9.444], [4.845, 8.869, 10.888], [7.596, 1.471, 7.082], [2.268, 5.155, 9.999], [3.171, 1.261, 7.548], [7.647, 3.71, 5.227], [4.886, 5.951, 10.166], [10.962, 7.053, 0.474], [2.204, 10.008, 1.374], [1.553, 1.378, 2.03], [1.675, 9.673, 7.1], [9.471, 2.347, 9.362], [2.75, 2.496, 10.65], [0.656, 9.421, 9.924], [3.101, 3.226, 2.456], [5.587, 2.625, 3.739], [1.383, 7.142, 8.257], [8.434, 8.441, 7.081], [4.185, 5.168, 4.177], [1.009, 1.072, 5.476], [5.335, 2.591, 6.569], [9.816, 11.023, 6.374], [5.586, 8.572, 5.601], [9.87, 2.628, 6.319], [5.134, 6.237, 7.283], [7.093, 4.452, 10.116], [6.985, 7.104, 9.043], [1.679, 4.026, 4.41], [6.349, 9.75, 8.483], [6.422, 4.784, 2.134], [2.698, 7.717, 10.59], [5.204, 1.186, 9.421], [4.009, 8.846, 8.233], [6.219, 10.814, 11.069], [6.007, 0.186, 5.096], [4.993, 9.668, 2.952], [0.361, 3.275, 0.665], [7.784, 8.636, 10.996], [5.784, 7.42, 1.47], [3.791, 5.223, 1.169], [7.731, 4.902, 7.561], [9.019, 4.708, 1.115], [0.141, 0.99, 8.228], [0.697, 5.074, 2.232], [10.621, 5.129, 7.316], [5.198, 3.202, 0.576], [7.34, 2.022, 0.706]], "Ta": [[10.147, 1.327, 4.779], [6.461, 9.149, 0.952], [6.214, 5.5, 8.618], [2.12, 8.71, 9.104], [2.555, 5.473, 5.187], [1.183, 3.218, 2.618], [6.391, 9.69, 4.396], [4.935, 10.291, 9.521], [1.072, 5.207, 8.386], [8.082, 8.7, 8.865], [4.77, 4.015, 2.784], [6.651, 2.127, 5.34], [1.549, 0.494, 7.115], [9.162, 1.015, 7.956], [9.448, 9.539, 2.772], [0.181, 2.545, 9.893], [7.318, 3.876, 0.722], [9.08, 4.458, 6.313], [4.163, 7.001, 0.503], [3.723, 4.092, 10.563], [10.751, 5.236, 0.65], [2.359, 0.646, 0.493], [3.108, 9.266, 2.8]]}}, "run_times": ["melt and quench on the learned potential PET-MAD-S 1.6 (with VASP's single points, to correct its pressure), 6 runs (98 to 104 atoms): 5,158 to 8,395 s each on 4 vCPUs (AMD EPYC, Intel Xeon).", "r²SCAN+rVV10 relaxation in VASP, 6 runs (98 to 104 atoms): 467 to 1,814 s each on 16 vCPUs (AMD EPYC, Intel Xeon).", "r²SCAN response to a field in VASP, 4 runs (98 to 104 atoms): 1,329 to 3,364 s each on 16 vCPUs (AMD EPYC, Intel Xeon).", "r²SCAN+rVV10 force constants in VASP, 4 runs (98 to 104 atoms): 496 to 517 s each on 16 vCPUs (AMD EPYC, Intel Xeon).", "r²SCAN+rVV10 elastic constants in VASP, 6 runs (98 to 104 atoms): 784 to 1,421 s each on 16 vCPUs (AMD EPYC, Intel Xeon).", "HSE06 levels in VASP, 4 runs (98 to 104 atoms): 141 to 298 s each on 16 vCPUs (AMD EPYC, Intel Xeon).", "r²SCAN optical spectrum in VASP, 4 runs (98 to 104 atoms): 467 to 508 s each on 16 vCPUs (AMD EPYC, Intel Xeon).", "r²SCAN response to a field in VASP (again, by damped steps, as the Born charges had missed their sum rule) (104 atoms): 1,782 s on 16 vCPUs (Intel Xeon)."]}